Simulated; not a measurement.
{"formula": "SrEu2SbI3", "space_group": "P4/mmm", "property": "plasma frequency and Fermi velocity", "method": {"name": "r²SCAN+rVV10", "program": "The DFT code and BoltzTraP2 26.3.1", "known_error": "In our tests on 28 metals, its plasma frequencies missed the measured ones by 13% in the median and were mostly too high, most of all in the magnets Fe and FeSn, at 1.7 and 2.6 times the measured."}, "notes": ["These are the figures of the magnetic order that is given, and can change much with that order.", "The remaining notes are on the crystal's structure and ground state.", "r²SCAN can make the volume of a compound of divalent Eu 5% too small."], "caution": "Some of these results are doubtful; see the notes after them.", "values": {"plasma_frequency_eV": null, "rms_fermi_velocity_1e5_m_per_s": null, "resistivity_times_mean_free_path_1e-16_ohm_m2": null, "spin_polarisation_of_current_percent": null}, "structure": {"cell": {"a": 6.545, "c": 6.572}, "sites": [["Sr", "1a", 0, 0, 0], ["Eu", "2e", 0, 0.5, 0.5], ["Sb", "1b", 0, 0, 0.5], ["I", "1d", 0.5, 0.5, 0.5], ["I", "2f", 0, 0.5, 0]], "relaxed_in": "r²SCAN+rVV10", "starting_structure": "a calculated one from the Open Quantum Materials Database"}, "ground_state": {"method": "r²SCAN+rVV10", "program": "dft", "energy_above_hull_meV_per_atom": 18, "magnetic_order": "ferromagnetic", "kind_of_order_is_decided_in_this_method": false}, "notes_on_the_results": {"notes": ["BoltzTraP2 interpolated the bands from 1210 irreducible k-points. The sums over the Fermi surface are at 300 K, without spin–orbit coupling. The plasma frequency is Drude's, unscreened. All electrons are taken to have one mean free path λ, which isn't calculated. Correlations that make electrons heavier are left out. The figures below failed a check, so they are only a guide, and aren't given as values.", "The plasma frequency is 0.18 eV in the ab plane and 0.06 along c, with a root mean square of 0.15. The root-mean-square velocity is 2.39 × 10⁵ m/s.", "The resistivity times λ is 4300 × 10⁻¹⁶ Ω m² in the ab plane and 20000 along c, with a harmonic mean of 5800. A product of over 999 isn't given as a value, since it is only rough, and the k-mesh's noise can make it far too low.", "The mean plasma frequency is 0.15 eV for the majority spin and 0.00 eV for the minority spin, which add in squares. In these sums the two spins have 0.01 and 0.00 states per eV and atom. With one relaxation time, the current's spin polarisation is 100%, in favour of the majority spin.", "With under 0.02 states per eV and atom at the Fermi level the sums are unsure, since the k-meshes may miss or misjudge such small pockets of carriers. The valence and conduction bands overlap by next to nothing, if at all, so the number of carriers depends strongly on the temperature.", "A plasma frequency under 0.2 eV may be mostly the k-mesh's noise.", "r²SCAN+rVV10 puts europium's filled 4f states too high, so the real crystal may be a semiconductor, with no Fermi surface.", "The remaining notes are on the crystal's structure and ground state.", "The magnetic order is undecided, since the lowest states are too close to rank with confidence.", "The gap depends on the order: in r²SCAN+rVV10 and on the same k-points, another state, with opposed spins and no net moment, has a gap of 0.36 eV.", "r²SCAN puts europium's filled 4f states too high, which often closes a gap, and then makes its magnetic order unreliable. In that functional the crystal's electrons nearly fill whole bands, so the real one may well be a semiconductor.", "Spin–orbit coupling takes the ground state's density of states at the Fermi level from 0.01 to 0.11 per eV per atom.", "r²SCAN+rVV10 can choose the wrong magnetic order in a metal."]}, "run_times": {"this_property": ["r²SCAN+rVV10 single point with band energies, 10 runs (7 atoms, 320 k-points, spin-polarised): from 21 s (bands at 36 k-points) to 59 s (bands at 320 k-points) on 16 vCPUs, summing to 6.7 min.", "BoltzTraP2, band interpolation and Boltzmann transport, 5 runs (7 atoms, 20 bands): from 5 s (36 irreducible k-points) to 14 s (1,210 irreducible k-points) on 4 vCPUs (AMD EPYC), summing to 36 s.", "Together these used 1.8 vCPU-hours."]}}